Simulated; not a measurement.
{"formula": "NaTlP2O7", "space_group": "P-1", "property": "refractive index and optical absorption", "method": {"name": "r²SCAN by independent particles, moved to HSE06's gap, without excitons, local fields, phonons or spin–orbit coupling", "program": "dft", "known_error": "In our tests on 54 crystals with direct gaps over 1.2 eV, it missed the refractive index measured below the gap by 3% on average, while Abbe numbers were about a quarter too high, and absorption near the edge was often only half the measured."}, "notes": ["If p, d or f levels of Tl form a band edge, spin–orbit coupling mixes them, which can brighten a weak or forbidden transition, though not one that parity forbids, and can shrink the spread between polarisations.", "The onsets share the error of HSE06's gap. In our tests on 150 semiconductors to which it gave 1 to 4 eV, HSE06 missed the measured gap by 0.3 eV on average, and was up to about 1 eV too narrow in ionic ones.", "The remaining notes are on the crystal's structure and ground state.", "The gap in r²SCAN is typically 20 to 30% too narrow, by our tests."], "structure": {"cell": {"a": 6.643, "b": 6.653, "c": 6.928, "alpha": 65.78, "beta": 84.72, "gamma": 82.38}, "sites": [["Na", "2i", 0.12, 0.202, 0.3241], ["Tl", "2i", 0.3347, 0.3989, 0.7385], ["P", "2i", 0.1453, 0.7205, 0.2493], ["P", "2i", 0.3816, 0.8568, 0.8337], ["O", "2i", 0.0002, 0.5884, 0.1999], ["O", "2i", 0.0505, 0.8639, 0.3561], ["O", "2i", 0.2439, 0.8809, 0.028], ["O", "2i", 0.2723, 0.7311, 0.7429], ["O", "2i", 0.3262, 0.5525, 0.3677], ["O", "2i", 0.3971, 0.0955, 0.677], ["O", "2i", 0.4118, 0.2622, 0.08]], "relaxed_in": "r²SCAN", "starting_structure": "a guess, made by putting other elements into another crystal's structure, and relaxing or resizing it with learned potentials"}, "values": {"refractive_index_at_long_wavelengths": 1.73, "electronic_permittivity": 3.0, "refractive_index_at_589_nm": 1.76, "refractive_index_at_589_nm_by_polarisation": {"at 41° from c": 1.73, "at 22° from a": 1.77, "at 14° from b": 1.79}, "birefringence_at_long_wavelengths": 0.055, "birefringence_at_589_nm": 0.064, "abbe_number": 33, "onset_of_direct_absorption_at_1_per_μm_eV": 4.19, "onset_above_band_gap_eV": 0.64, "onset_of_direct_absorption_at_10_per_μm_eV": 4.9, "direct_absorption_at_589_nm_per_μm": 0, "efficiency_of_an_ideal_solar_cell_0.5_μm_thick_by_direct_absorption_percent": 0.0}, "ground_state": {"method": "r²SCAN", "program": "dft", "energy_above_hull_meV_per_atom": 0, "magnetic_order": "none"}, "notes_on_the_results": {"notes": ["Every transition is moved up by 1.15 eV, which makes the least direct gap 3.68 eV, as in HSE06. The band gap in HSE06 is 3.55 eV, and without phonons nothing is absorbed between the two.", "The transition across r²SCAN's least direct gap, at Γ, is forbidden or nearly so: its Kane energy 2|p|²/m is under 0.01 eV. The first transition at that point whose mean Kane energy is 1 eV or more lies 1.67 eV higher.", "Direct absorption that is under 1 per μm, but can still matter in a thick piece, begins at the least direct gap of 3.68 eV.", "Some polarisation reaches 1 per μm at 4.01 eV, and at 4.48 eV all of them do, a spread of 0.47 eV. The first polarisation lies at 21° from b and the last at 42° from c, 84° apart.", "Up to 11 eV, the mean ε₂, smoothed by 0.1 eV, has a peak of 2.1 at 6.0 eV."]}, "run_times": {"this_property": ["HSE06 single point with band energies (22 atoms, 36 k-points, bands at 6 k-points): 23 s on 16 vCPUs (Intel Xeon).", "r²SCAN single point with independent-particle optics (22 atoms, 72 k-points, 136 bands, k·p interpolation between the k-points): 44 s on 16 vCPUs (Intel Xeon).", "r²SCAN single point with independent-particle optics (22 atoms, 72 k-points, 1 k-point for the optics, 34 empty bands): 13 s on 16 vCPUs (Intel Xeon).", "Together these used 21 vCPU-minutes."]}}